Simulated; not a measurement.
{"formula": "LaAlO3", "space_group": "P2_1/c", "property": "relaxed structure and formation energy", "method": {"name": "r²SCAN", "program": "dft", "known_error": "On oxides and halides in our tests, it missed measured formation enthalpies by 0.07 eV per atom and volumes by 1% on average. Its competing phases and elements may have used any of our builds. Put on one zero, their energies agreed within 0.13 meV per atom in nine of ten, but about one magnetic run in fifty ended in another state."}, "notes": ["A learned potential took the relaxation's first steps, and DFT finished it. No distortion of lower symmetry was looked for, except any that an order of spins or orbitals brings, so the crystal may be unstable against one.", "The hull is built from a list of measured and predicted phases of these elements, in the same method. Most of those were relaxed by a learned potential and then loosely by DFT, which in a few left the potential's cell as it was.", "A label such as La1 counts that element's sites, in the structure's order.", "The formation energy is relative to double hcp La, fcc Al and O₂ molecules.", "The gap in r²SCAN is typically 20 to 30% too narrow, by our tests."], "structure": {"cell": {"a": 7.294, "b": 7.887, "c": 16.102, "beta": 96.94}, "sites": [["La", "4e", 0.0293, 0.1257, 0.2566], ["La", "4e", 0.2644, 0.1277, 0.5925], ["La", "4e", 0.2699, 0.6272, 0.5977], ["Al", "4e", 0.2309, 0.1521, 0.9056], ["Al", "4e", 0.2352, 0.5935, 0.9058], ["Al", "4e", 0.4437, 0.627, 0.2972], ["O", "4e", 0.0189, 0.1062, 0.8432], ["O", "4e", 0.0209, 0.644, 0.8464], ["O", "4e", 0.2281, 0.1147, 0.0117], ["O", "4e", 0.2402, 0.631, 0.0127], ["O", "4e", 0.2459, 0.127, 0.3939], ["O", "4e", 0.2914, 0.6246, 0.2037], ["O", "4e", 0.3127, 0.1278, 0.1969], ["O", "4e", 0.4086, 0.0525, 0.8599], ["O", "4e", 0.4133, 0.6912, 0.8596]], "relaxed_in": "r²SCAN", "before_relaxation": {"source": "a calculated one from the Materials Project", "space_group": "P2_1/c", "cell": {"a": 7.368, "b": 7.939, "c": 16.248, "beta": 97.22}, "sites": [["La", "4e", 0.0313, 0.1246, 0.2569], ["La", "4e", 0.2644, 0.1259, 0.5954], ["La", "4e", 0.2641, 0.6258, 0.5966], ["Al", "4e", 0.2352, 0.1555, 0.9067], ["Al", "4e", 0.2362, 0.5946, 0.9067], ["Al", "4e", 0.444, 0.6242, 0.2986], ["O", "4e", 0.0222, 0.1081, 0.8438], ["O", "4e", 0.0217, 0.6438, 0.8458], ["O", "4e", 0.2266, 0.1188, 0.0129], ["O", "4e", 0.235, 0.6297, 0.0139], ["O", "4e", 0.2548, 0.1247, 0.3915], ["O", "4e", 0.2888, 0.6229, 0.2053], ["O", "4e", 0.3121, 0.1263, 0.1974], ["O", "4e", 0.4155, 0.0555, 0.8627], ["O", "4e", 0.4157, 0.6956, 0.8628]]}}, "values": {"formation_energy_eV_per_atom": -3.516, "energy_above_hull_meV_per_atom": 101, "cohesive_energy_eV_per_atom": 6.73, "band_gap_eV": 4.85, "gap_is_direct": false, "least_direct_gap_eV": 4.93, "density_g_per_cm3": 4.63, "volume_Å3_per_atom": 15.33, "magnetic_order": "none", "dimensions_of_bonding": 3, "is_polar": false, "nearest_neighbours_Å": {"Al–O": 1.74, "La–O": 2.34}, "neighbours": {"La1": "7 O at 2.38 to 2.58 Å", "La2": "7 O (6 at 2.41 to 2.67 and 1 at 3.18 Å)", "La3": "6 O at 2.34 to 2.59 Å", "Al1, Al2 and Al3": "4 O at 1.74 to 1.78 Å [AlO₄ tetrahedron, angles 99 to 125°]", "O1, O2, O6 and O7": "1 Al at 1.76 to 1.78 Å and 3 La at 2.38 to 2.67 Å", "O3 and O4": "1 Al at 1.74 Å and 2 La at 2.34 to 2.41 Å", "O5": "2 Al at 1.75 and 1.76 Å (166° apart) and 2 La at 2.56 and 3.18 Å", "O8 and O9": "2 Al at 1.75 to 1.78 Å (138 to 140° apart) and 1 La at 2.43 to 2.44 Å"}, "shortest_distances_of_other_pairs_Å": {"La–Al": 3.18, "Al–Al": 3.3, "La–La": 3.83}, "lowest_mixture_of_other_formulas": [{"formula": "La4Al2O9", "space_group": "P2_1/c", "share_of_atoms": 0.75, "formation_energy_eV_per_atom": -3.627, "structure_is_from": "the Materials Project"}, {"formula": "Al2O3", "space_group": "R-3c", "share_of_atoms": 0.25, "formation_energy_eV_per_atom": -3.308, "structure_is_from": "the Materials Project"}], "energy_above_that_mixture_meV_per_atom": 31}, "measured": ["Measured on LaAlO3 (perovskite): band gap 5.6 eV (d-state bandgap).", "Measured on LaAlO3 (perovskite, R-3c): band gap 5.6 eV.", "Measured on LaAlO3 (amorphous): band gap 5.6 eV.", "Measured on LaAlO3 (R-3c): band gap 5.6 eV (single crystal, optical measurement).", "Measured on LaAlO3 (rhombohedral perovskite, R-3c): density 6.51 g/cm³.", "Measured on LaAlO3 (perovskite, R-3c): density 6.532 g/cm³ (from unit-cell volume).", "Measured on LaAlO3 (perovskite, R-3c): formation enthalpy -1801.6 kJ/mol, or -3.7345 eV/atom (298 K).", "Measured on La2Al2O6 (R-3c): formation enthalpy -3588 kJ/mol, or -3.7185 eV/atom (298 K).", "Measured on LaAlO3 (Pm-3m): volume 11.08 Å³/atom (diffraction).", "Measured on LaAlO3 (Pm-3m): volume 11.11 Å³/atom (diffraction)."], "notes_on_the_results": {"notes": ["Through its 7 O, La1 shares edges with 6 La and 2 Al, and corners with 1 La and 4 Al. Through its 7 O, La2 shares edges with 4 La and 3 Al, and corners with 1 La and 3 Al. Through its 6 O, La3 shares edges with 4 La and 1 Al, and corners with 5 Al. Through its 4 O, each Al shares edges with 2 La, and corners with 4 La and 2 Al (Al–O–Al 138 to 166°).", "The crystal lies 101 meV per atom above another structure of this formula, a measured one (COD 1521190) in space group R-3c. That structure has a formation energy of −3.617 eV per atom and 10.9 Å³ per atom, and is listed with 10 atoms in its primitive cell. On its own mesh of k-points, that structure's gap is 4.4 eV in r²SCAN.", "No moments survive from a start with parallel spins.", "The band gap is indirect, from the zone-boundary point k = (0.5, 0.5, 0) to Γ. The least direct gap lies at Γ. Here k is in the reciprocal axes of the conventional cell."]}, "run_times": {"relaxation_and_ground_state": ["The learned potential PET-MAD, first guess at the structure, which DFT may not use (60 atoms): 24 s on 4 vCPUs (AMD EPYC).", "r²SCAN single point, 2 runs (60 atoms): 29 s (12 k-points, spin-polarised) and 45 s (40 k-points) on 16 vCPUs (Intel Xeon).", "r²SCAN relaxation (60 atoms, 12 k-points, 5 steps): 18 s on 16 vCPUs (Intel Xeon).", "r²SCAN single point with band energies, 3 runs (60 atoms, 12 k-points): from 15 s (bands at 8 k-points) to 92 s (bands at 41 k-points) on 16 vCPUs (Intel Xeon), summing to 2.5 min.", "Together these used 67 vCPU-minutes."]}}